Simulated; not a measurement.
{"formula": "Li3TlTiS4", "space_group": "P-43m", "property": "spin–orbit splittings at the band edges", "method": {"name": "r²SCAN with spin–orbit coupling", "program": "dft", "known_error": "In our tests on 11 semiconductors with no atom heavier than tellurium, r²SCAN's split-off energies were typically 5% under the measured ones (in Carrier and Wei, arXiv:cond-mat/0403409), while its gaps are usually too narrow, and its spin splittings have had only one test against measurement (Sakano et al., arXiv:1205.3005)."}, "notes": ["The bands, and so the gap, were made self-consistent with spin–orbit coupling, with no atom moved.", "The ground state's gap with the coupling is from another run, whose band edges were sought in another way.", "Coordinates of k are in the reciprocal axes of the conventional cell.", "The remaining notes are on the crystal's structure and ground state.", "The gap in r²SCAN+rVV10 is typically 20 to 30% too narrow, by our tests."], "values": {"r²SCAN_gap_without_the_coupling_eV": 2.94, "r²SCAN_gap_with_the_coupling_eV": 2.82, "valence_top_at": "X", "conduction_bottom_at": "near k = (0.5, 0.12, 0)", "valence_spin_splitting_meV": 0, "valence_spin_splitting_coefficient_α_eV_Å": "under 0.05", "conduction_spin_splitting_meV": 150, "conduction_spin_splitting_coefficient_α_eV_Å": 0.67}, "structure": {"cell": {"a": 6.075}, "sites": [["Li", "3c", 0, 0.5, 0.5], ["Tl", "1a", 0, 0, 0], ["Ti", "1b", 0.5, 0.5, 0.5], ["S", "4e", 0.2869, 0.2869, 0.2869]], "relaxed_in": "r²SCAN+rVV10", "starting_structure": "a calculated one, made by putting other elements into a structure from the Materials Project or the Crystallography Open Database and relaxing it with the learned potential PET-OMat"}, "ground_state": {"method": "r²SCAN+rVV10", "program": "dft", "energy_above_hull_meV_per_atom": 75, "magnetic_order": "none"}, "notes_on_the_results": {"notes": ["Without the coupling, neither edge is a threefold level that lies clear of the other bands, so no split-off energy is given.", "Spins at the valence edge: the band's two branches lie within 1 meV of each other. Near X they have no splitting that is linear in k, or one with a coefficient under 0.05 eV Å.", "Spins at the conduction edge: the band's two branches lie 146 meV apart. The edge lies 0.129 Å⁻¹ from X, where time reversal makes them meet, and 54 meV lower than the band there. Near X they part by 2αk, with a linear coefficient α of 0.67 eV Å across [1 0 0] and next to nothing along it. The spins turn the opposite way to k as k goes round the point, in Dresselhaus's pattern. Their component along any one axis makes up at most 50% of their squared length, with each direction of k weighted by its splitting squared. The points that are equivalent to it, or nearly, have other axes, and over them all the share is 33%. Rashba's pattern makes up 0% of the spins' squared length, with the same weights."]}, "run_times": {"this_property": ["r²SCAN single point, 2 runs (9 atoms): 7 s (256 k-points) and 8 s (54 k-points) on 4 vCPUs (AMD EPYC).", "r²SCAN single point with band energies, 2 runs (9 atoms, 54 k-points): 8 s (bands at 19 k-points) and 8 s (bands at 8 k-points) on 4 vCPUs (AMD EPYC).", "r²SCAN+SOC single point with band energies (9 atoms, 54 k-points, with a search for the band edges over many further k-points): 15 s on 16 vCPUs (AMD EPYC).", "Together these used 6.1 vCPU-minutes."]}}